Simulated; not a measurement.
{"conductor": "Mo (bcc)", "boundary": "Σ13 (510)[001] symmetric tilt boundary", "disorientation_deg": 22.6, "guest": "H", "series": ["The resistance that guests add to the Σ13 (510)[001] symmetric tilt boundary of Mo (bcc)", "The resistance that H adds to conductors' grain boundaries"], "method": "Landauer transmission at zero bias between two semi-infinite perfect crystals, from plane-wave PAW DFT in our DFT code, in r²SCAN, PBEsol and LAK (the meta-GGA of Lebeda, Aschebrock and Kümmel), all on one structure. The junction's potential comes from a slab of 81 atoms, with about 15 Å or more of each crystal, k-points that span 38 Å or more, a Gaussian smearing of 0.1 eV and no search for lower electronic states. Each crystal's potential comes from a bulk run of its own. The plane waves fade out smoothly around 510 eV in r²SCAN, 480 eV in PBEsol and 570 eV in LAK. The conductance per area, G, is averaged over the electrons' energies at 300 K, with the atoms at rest, and is summed over 1,595 inequivalent k-points in r²SCAN, which the program refined. With G₁ and G₂ the perfect crystals' ballistic conductances, the specific resistance is 1/G − (1/G₁ + 1/G₂)/2, a formula that takes the arriving electrons' directions to be randomised. 1 fΩ m² is 10⁻¹⁵ Ω m². Those sizes and methods are of the cell with 3.95 guests per nm². The clean boundary has the same cutoffs, in its own repeat.", "structure_found_by": "The clean boundary is flat, ordered and at 0 K. 3,068 trials on interatomic potentials, ranked by the learned potential PET-MAD, proposed its forms. r²SCAN relaxed the best in a periodic bicrystal, whose boundaries are about 13 Å apart, and this is the lowest that ended soundly, or the simplest that ties with it. It was then set between two perfect crystals at r²SCAN's lattice, which were held at the offset of that bicrystal's grains, and r²SCAN relaxed the 20 Å between them again, in a slab with about 7 Å or more of each. At 1.32 guests per nm², a learned potential proposed the guest's sites, r²SCAN relaxed 8 of them, and the lowest sound one was taken. Each denser cell starts from that site in a smaller repeat, with no new search, so it needn't be the lowest form at its coverage, and whether it would form wasn't calculated. Every cell was relaxed as a bicrystal with guests at one of its two boundaries, whose grains could part and slide, and then between perfect crystals as the clean one was. The guests are an ordered array, and not a random one. The dilute guest had no moment over 0.1 μB, so no cell has spin.", "tests": "On 15 ordered grain boundaries in 11 conductors, 25 Å of each crystal in the slab changed the resistance by at most 0.5%. Relaxing a region about 10 Å thicker around each of those boundaries changed its resistance by at most 2%. As a second code, SIESTA with TBtrans repeated 200 of our smaller ordered boundaries in PBEsol, on the same structures and by the same formula. Of those, 95 had a guest, and 183 were drawn at random. It gave no result on 2 more. Our DFT code's whole resistance differed from SIESTA's by a median 1.3%, and by at most 20%. In seven null tests, in which the guest was the host's own atom in a shaken supercell, the resistance came within 1.5% of the clean boundary's, and our margin for a real change is twice that. Without the refined run, what the guests add in the main method moved by a median 0.2% of the clean boundary's resistance, and by at most 3%, in 51 cells of 19 cases. A null test at copper's coherent twin was then 3.6% off, so without that run the margin is 7% at a boundary that reflects under a tenth.", "lab_check": "We found no usable measurement of what a known amount of an impurity adds to a boundary's resistance. On elemental metals' clean boundaries this method missed its lab check, as in earlier studies, since real polycrystals resisted up to several times as much.", "the_dilute_site": {"about": "In r²SCAN, PBEsol and RPBE, on r²SCAN's structures, scaled to each method's lattice, at a fixed length and at 0 K. A negative energy favours the boundary over the guest's lowest site in the bulk. In 20 tests, twice the area moved such an energy by about 0.04 eV on average (3 to 6% of the mean size), and by 0.2 eV at most. The lab check above isn't of these energies.", "sort": "an added atom", "distance_from_the_boundary's_plane_A": 0.01, "segregation_energy_eV": {"r²SCAN": -1.0, "PBEsol": -1.05, "RPBE": -0.94}}, "by_coverage": [{"guests_per_nm2": 1.32, "guests'_spacing_along_their_rows_and_between_those_A": [9.3, 8.1], "doubts": ["Some of these results are doubtful; see the notes after them."], "results": {"r²SCAN": {"specific_resistance_fOhm_m2": 0.553, "conductance_per_fOhm_m2": 0.7334, "perfect_crystal's_ballistic_conductance_per_fOhm_m2": 1.23, "percent_of_channels_reflected": 40.6, "program's_estimate_of_the_k_sum's_error_in_the_conductance_percent": 0.8}, "PBEsol": {"specific_resistance_fOhm_m2": 0.531, "conductance_per_fOhm_m2": 0.7589, "perfect_crystal's_ballistic_conductance_per_fOhm_m2": 1.27, "percent_of_channels_reflected": 40.3, "program's_estimate_of_the_k_sum's_error_in_the_conductance_percent": 0.7}, "LAK": {"specific_resistance_fOhm_m2": 0.584, "conductance_per_fOhm_m2": 0.7025, "perfect_crystal's_ballistic_conductance_per_fOhm_m2": 1.19, "percent_of_channels_reflected": 41.0, "program's_estimate_of_the_k_sum's_error_in_the_conductance_percent": 0.8}}, "clean_boundary's_specific_resistance_fOhm_m2": {"r²SCAN": 0.588, "PBEsol": 0.56, "LAK": 0.625}, "added_resistance_fOhm_m2": {"r²SCAN": -0.035, "PBEsol": -0.029, "LAK": -0.041}, "added_as_percent_of_the_clean": {"r²SCAN": -6, "PBEsol": -5, "LAK": -7}, "agreement": "All 3 methods with a value have it lower the resistance, by 5% to 7%.", "in_r²SCAN": {"guest's_neighbours_within_1.25_times_its_shortest_bonds_A": {"Mo": [1.95, 1.95, 2.17, 2.28]}, "widening_over_the_clean_boundary_A": 0.02, "grains'_slide_from_the_start_A": 0.0, "largest_change_in_a_distance_under_3.5_A_from_the_start_A": 0.07, "guest's_Bader_charge_e": -0.46}, "notes_on_the_results": {"doubts": ["In r²SCAN and PBEsol and LAK this cell or the clean one lacks the second, refined self-consistent run, so their difference is less sure."]}}, {"guests_per_nm2": 3.95, "guests'_spacing_along_their_rows_and_between_those_A": [3.2, 8.0], "doubts": ["Some of these results are doubtful; see the notes after them."], "results": {"r²SCAN": {"specific_resistance_fOhm_m2": 0.519, "conductance_per_fOhm_m2": 0.7531, "perfect_crystal's_ballistic_conductance_per_fOhm_m2": 1.24, "percent_of_channels_reflected": 39.1, "program's_estimate_of_the_k_sum's_error_in_the_conductance_percent": 0.8}, "PBEsol": {"specific_resistance_fOhm_m2": 0.503, "conductance_per_fOhm_m2": 0.7756, "perfect_crystal's_ballistic_conductance_per_fOhm_m2": 1.27, "percent_of_channels_reflected": 39.0, "program's_estimate_of_the_k_sum's_error_in_the_conductance_percent": 0.8}, "LAK": {"specific_resistance_fOhm_m2": 0.544, "conductance_per_fOhm_m2": 0.7237, "perfect_crystal's_ballistic_conductance_per_fOhm_m2": 1.19, "percent_of_channels_reflected": 39.4, "program's_estimate_of_the_k_sum's_error_in_the_conductance_percent": 0.8}}, "clean_boundary's_specific_resistance_fOhm_m2": {"r²SCAN": 0.588, "PBEsol": 0.56, "LAK": 0.625}, "added_resistance_fOhm_m2": {"r²SCAN": -0.069, "PBEsol": -0.057, "LAK": -0.08}, "added_as_percent_of_the_clean": {"r²SCAN": -12, "PBEsol": -10, "LAK": -13}, "agreement": "All 3 methods with a value have it lower the resistance, by 10% to 13%.", "in_r²SCAN": {"guest's_neighbours_within_1.25_times_its_shortest_bonds_A": {"Mo": [1.94, 1.94, 2.07]}, "widening_over_the_clean_boundary_A": 0.05, "grains'_slide_from_the_start_A": 0.01, "largest_change_in_a_distance_under_3.5_A_from_the_start_A": 0.23, "guest's_Bader_charge_e": -0.46}, "notes_on_the_results": {"doubts": ["In r²SCAN and PBEsol and LAK this cell or the clean one lacks the second, refined self-consistent run, so their difference is less sure."]}}], "the_boundary": {"about": "In r²SCAN, for the clean boundary in the periodic bicrystal. A bond joins atoms within 3.8 Å. An atom is disturbed if its neighbours lie, as a root mean square, over a tenth of the shortest bond from their places in either grain.", "lattice_constants_A": [3.151, 3.151, 3.151], "energy_J_m2": 1.951, "excess_volume_A3_per_A2": 0.21, "repeat's_area_A2": 25.3, "the_boundary's_plane_is": "a mirror", "disturbed_atoms_per_nm2": 23.7, "net_bonds_missing_per_nm2": 11.9, "shortest_distances_A": {"bicrystal": {"Mo–Mo": 2.54}, "bulk": {"Mo–Mo": 2.73}}}, "structure_at_3.95_guests_per_nm2": {"guest's_place_among_the_atoms_between_counted_from_0": 15, "repeat_in_the_plane_A": [[3.1508, 0.0, 0.0], [-1.5754, 8.0329, 0.0]], "lower_crystal": {"fills_the_heights_below_A": 3.209, "vectors_A": [[3.1508, 0.0, 0.0], [1.5754, 8.0329, 0.0], [0.0, -3.0896, 0.6179]], "atoms_A": [["Mo", 1.574, 0.0, 6.607]]}, "atoms_between_A": [["Mo", -0.001, 7.413, 3.522], ["Mo", -0.001, 4.323, 4.131], ["Mo", -0.001, 1.233, 4.76], ["Mo", 1.574, 6.179, 5.373], ["Mo", 1.574, 3.085, 5.981], ["Mo", 1.574, 0.005, 6.622], ["Mo", -0.001, 4.942, 7.213], ["Mo", -0.001, 1.854, 7.872], ["Mo", 1.574, 6.811, 8.472], ["Mo", 1.574, 3.69, 9.027], ["Mo", 1.574, 0.616, 9.759], ["Mo", -0.001, 5.567, 10.247], ["Mo", -0.001, 2.419, 10.98], ["Mo", 1.574, 7.446, 11.6], ["Mo", 1.574, 4.283, 11.957], ["H", -0.001, 2.418, 13.053], ["Mo", -0.001, 6.127, 13.242], ["Mo", 1.574, 1.294, 13.245], ["Mo", 1.574, 4.276, 14.528], ["Mo", 1.574, 7.453, 14.874], ["Mo", -0.001, 2.426, 15.488], ["Mo", -0.002, 5.575, 16.232], ["Mo", 1.574, 0.625, 16.713], ["Mo", 1.574, 3.696, 17.447], ["Mo", 1.574, 6.817, 18.002], ["Mo", -0.002, 1.86, 18.6], ["Mo", -0.002, 4.949, 19.263], ["Mo", 1.574, 0.011, 19.851], ["Mo", 1.574, 3.091, 20.493], ["Mo", 1.574, 6.185, 21.102], ["Mo", -0.002, 1.239, 21.714], ["Mo", -0.002, 4.329, 22.344], ["Mo", -0.002, 7.42, 22.952]], "upper_crystal": {"fills_the_heights_above_A": 23.265, "vectors_A": [[-3.1508, 0.0, 0.0], [-1.5754, -8.0329, 0.0], [0.0, 3.0896, 0.6179]], "atoms_A": [["Mo", 1.574, 0.006, 19.867]]}}, "run_times": ["r²SCAN relaxation between two leads, in our DFT code (54 atoms): 13 s on one H200.", "r²SCAN relaxation of a bicrystal and its third vector, in our DFT code, 2 runs (126 to 127 atoms): 240 to 246 s each on 32 vCPUs (AMD EPYC, Intel Xeon).", "r²SCAN relaxation between two leads, in our DFT code, 2 runs (55 to 163 atoms): 100 to 959 s each on 32 vCPUs (Intel Xeon).", "r²SCAN transmission in our DFT code (241 atoms): 430 s on one H100.", "PBEsol transmission in our DFT code (241 atoms): 457 s on one H100.", "LAK transmission in our DFT code (241 atoms): 636 s on one H100.", "r²SCAN transmission in our DFT code, 2 runs (80 to 81 atoms): 827 to 2,775 s each on 32 vCPUs (AMD EPYC 9755).", "PBEsol transmission in our DFT code, 2 runs (80 to 81 atoms): 519 to 1,126 s each on 32 vCPUs (AMD EPYC).", "LAK transmission in our DFT code, 2 runs (80 to 81 atoms): 962 to 2,580 s each on 32 vCPUs (AMD EPYC 9755).", "r²SCAN relaxation of a bicrystal and its third vector, in our DFT code, 2 runs (42 to 43 atoms): 33 to 71 s each on 16 vCPUs (AMD EPYC, Intel Xeon)."]}